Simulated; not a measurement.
{"formula": "BaCaSb4", "space_group": "Pm", "property": "surface energy and work function", "of": {"face": "(1 0 0)", "terminations": ["Ba, with Sb at 1.21 Å beneath it as cut", "Ca, with Sb at 1.11 Å beneath it as cut"]}, "method": {"name": "r²SCAN+rVV10 on a slab", "program": "dft", "known_error": "In our r²SCAN tests, work functions were 0.2 eV too low on average and up to 0.7 (37 faces of 16 crystals), and five elements' mean surface energies within 21% of measurement; compounds' are untested."}, "notes": ["Those differ slightly, which adds to the error of any difference between the runs, and can by itself fail a check.", "The surface stress is rough: in our test on one face of a metal, it went from 0.8 to 1.9 N/m with the mesh and the thickness.", "The cut breaks 9.8 Ba–Sb (3.51 to 3.88 Å) and 9.8 Ca–Sb (3.30 to 3.38 Å) bonds per nm², for the two new faces together.", "The slab's two sides differ, so its energy and stress are their means, and any pair of numbers is in the order of the terminations.", "The slab is bare and stoichiometric. A learned potential (PET-OMat) chose its cut and starting positions, from which r²SCAN+rVV10 relaxed it, with its middle held. A reconstruction may have been missed, and no other thickness was tried.", "The values leave out spin–orbit coupling."], "caution": "The crystal's structure or ground state is in some doubt; see the notes after the results.", "structure": {"cell": {"a": 4.88, "b": 4.291, "c": 9.515, "beta": 104.35}, "sites": [["Ba", "1a", 0, 0, 0], ["Ca", "1b", 0.1317, 0.5, 0.4329], ["Sb", "1a", 0.3671, 0, 0.7179], ["Sb", "1a", 0.601, 0, 0.3536], ["Sb", "1b", 0.5706, 0.5, 0.1421], ["Sb", "1b", 0.7432, 0.5, 0.6797]], "relaxed_in": "r²SCAN+rVV10", "starting_structure": "a calculated one from the Open Quantum Materials Database", "slab": {"atoms": 18, "thickness_A": 14.2, "surface_cell": {"a": 4.29, "b": 9.51, "gamma": 90.0}}}, "values": {"mean_surface_energy_J_per_m2": 0.66, "work_function_eV": [1.9, 2.88], "mean_tensile_surface_stress_averaged_over_directions_N_per_m": 0.4, "outer_atoms_move_out_from_slab_middle_A": [{"Ba": -0.29}, {"Ca": -0.68}]}, "ground_state": {"method": "r²SCAN+rVV10", "program": "dft", "energy_above_hull_meV_per_atom": 20, "magnetic_order": "none"}, "notes_on_the_results": {"notes": ["The remaining notes are on the crystal's structure and ground state.", "The ground state's bands, in r²SCAN+rVV10, touch or overlap only slightly, and that functional can close a real gap."]}, "run_times": {"this_property": ["The learned potential PET-OMat, first guess at the structure, which DFT may not use (6 atoms): 8 s on 4 vCPUs (AMD EPYC).", "The learned potential PET-OMat, screening and relaxations of candidate slabs, 3 runs (at most 128 atoms): from 25 s (1 face) to 3.5 min (15 faces) on 16 vCPUs, summing to 4.4 min.", "r²SCAN+rVV10 relaxation in a fixed cell, 4 runs (cell with vacuum): from 41 s (12 atoms, 72 k-points, 6 steps) to 4.7 min (48 atoms, 20 k-points, 8 steps) on 16 vCPUs (Intel Xeon), summing to 8.4 min.", "r²SCAN+rVV10 single point, 6 runs: from 23 s (6 atoms, 1,170 k-points) to 3.0 min (48 atoms, 35 k-points, cell with vacuum) on 16 vCPUs, summing to 6.3 min.", "r²SCAN+rVV10 single point, 3 runs: from 45 s (6 atoms, 1,092 k-points) to 1.8 min (12 atoms, 648 k-points) on 4 vCPUs (Intel Xeon 6975P-C), summing to 4.0 min.", "r²SCAN+rVV10 relaxation in a fixed cell (24 atoms, 36 k-points, cell with vacuum, 5 steps): 13 min on 16 vCPUs (Intel Xeon).", "r²SCAN+rVV10 single point (24 atoms, 81 k-points, cell with vacuum): 4.3 min on 16 vCPUs (Intel Xeon).", "Together these used 10 vCPU-hours.", "These runs were for 5 cuts of its faces together."]}}